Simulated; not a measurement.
{"formula": "Rb(H2SeO3)(HSeO3)", "space_group": "P2_12_12_1", "property": "relaxed structure and ground state", "method": {"name": "AM05", "program": "VASP 6.6.1", "in_general": "The crystal is relaxed with density functional theory in VASP, a plane-wave PAW code, using AM05, a GGA functional, with spin. DFT starts from a learned potential's guess (PET-MAD or PET-OMat) where that lies near the starting structure, and from the starting structure too where the guess goes far. A few collinear magnetic orders are tried wherever a moment survives, and the relaxation keeps the starting symmetry unless such an order lowers it. All this is at 0 K, for perfectly ordered crystals, without zero-point energy, spin–orbit coupling, a Hubbard U or long-range dispersion forces. VASP gives the energies, forces and stresses, and our own optimiser moves the atoms and the cell, with the stress corrected for the finite cutoff."}, "structure": {"cell": {"a": 6.046, "b": 6.464, "c": 18.186}, "sites": [["Rb", "4a", 0.0231, 0.0137, 0.3383], ["H", "4a", 0.027, 0.2518, 0.7216], ["H", "4a", 0.1493, 0.0291, 0.1335], ["H", "4a", 0.235, 0.714, 0.5109], ["Se", "4a", 0.0155, 0.9281, 0.9944], ["Se", "4a", 0.0346, 0.4549, 0.8524], ["O", "4a", 0.017, 0.4418, 0.4126], ["O", "4a", 0.0595, 0.7169, 0.8268], ["O", "4a", 0.1623, 0.3234, 0.7855], ["O", "4a", 0.2146, 0.5712, 0.5382], ["O", "4a", 0.2415, 0.9114, 0.675], ["O", "4a", 0.2336, 0.0821, 0.9756]], "relaxed_in": "AM05", "starting_structure": "a measured one from the Crystallography Open Database", "before_relaxation": {"space_group": "P2_12_12_1", "cell": {"a": 5.899, "b": 6.243, "c": 17.909}, "sites": [["Rb", "4a", 0.0121, 0.0163, 0.3322], ["H", "4a", 0.0215, 0.252, 0.7205], ["H", "4a", 0.1486, 0.0346, 0.1354], ["H", "4a", 0.232, 0.7093, 0.5114], ["Se", "4a", 0.0191, 0.9187, 0.9914], ["Se", "4a", 0.0337, 0.4536, 0.855], ["O", "4a", 0.027, 0.4393, 0.4147], ["O", "4a", 0.0588, 0.7203, 0.8285], ["O", "4a", 0.1729, 0.3248, 0.7889], ["O", "4a", 0.2067, 0.5674, 0.5417], ["O", "4a", 0.2417, 0.9059, 0.6752], ["O", "4a", 0.2425, 0.0708, 0.9733]]}}, "values": {"volume_Å3_per_atom": 14.81, "density_g_per_cm3": 3.2, "band_gap_eV": 4.32, "least_direct_gap_eV": 4.38, "magnetic_order": "none"}, "measured": ["Measured at an unlisted temperature: a = 5.899 Å, b = 6.243 Å and c = 17.909 Å (Kristallografiya 22, 69, 1977; COD 1530500). The relaxed volume is 7.8% larger. In the measured cell, the relaxed fractional coordinates put every atom within 0.13 Å of its measured place."], "notes_on_the_results": {"notes": ["Relaxed Rb(H₂SeO₃)(HSeO₃): space group P2_12_12_1, 48 atoms in the primitive cell, 14.81 Å³ per atom, 3.20 g/cm³", "Neighbours: Rb has 8 O at 2.96 to 3.33 Å [2 more O at 3.93 to 3.94 Å]. H1, H2 and H3 have 1 O at 1.05 to 1.07 Å, and face 1 O at 1.43 to 1.50 Å (O–H···O 171 to 178°). Se1 and Se2 have 3 O at 1.67 to 1.77 Å [SeO₃ trigonal pyramid]. O1 and O6 have 1 H at 1.43 to 1.48 Å on another atom, 1 Se at 1.69 to 1.70 Å and 1 Rb at 2.96 to 3.08 Å. O2 and O4 have 1 H at 1.05 to 1.06 Å, 1 Se at 1.76 to 1.77 Å and 1 Rb at 2.97 to 3.07 Å. O3 has 1 H at 1.50 Å on another atom, 1 Se at 1.67 Å and 2 Rb at 3.05 and 3.31 Å. O5 has 1 H at 1.07 Å, 1 Se at 1.77 Å and 2 Rb at 3.24 and 3.33 Å.", "Elemental O couldn't be calculated in AM05, so there is no formation energy.", "Magnetism: no moments survive from a start with parallel spins.", "Band gap (AM05): 4.32 eV, indirect, from the zone-boundary point k = (0, 0.5, 0.5) to Γ. The least direct gap is 4.38 eV, at Γ. Here k is in the reciprocal axes of the conventional cell."]}, "run_times": {"this_calculation": ["The learned potential PET-MAD, first guess at the structure, which DFT may not use (48 atoms): 28 s on 4 vCPUs (AMD EPYC).", "VASP, AM05 single point, 2 runs (48 atoms): 6.5 min (32 k-points) and 47 min (9 k-points, spin-polarised, light settings) on 32 vCPUs (AMD EPYC).", "The learned potential PET-OMat, finite-difference Hessian to precondition DFT's relaxation (48 atoms): 15 s on 4 vCPUs (Intel Xeon).", "VASP, AM05 relaxation (48 atoms, 9 k-points, 7 steps): 18 min on 32 vCPUs (AMD EPYC).", "VASP, AM05 single point with band energies (48 atoms, 12 k-points, bands at 52 k-points): 11 min on 32 vCPUs (AMD EPYC).", "Together these used 44 vCPU-hours."]}}